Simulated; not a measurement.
{"formula": "GaRhSe3", "space_group": "Pnma", "property": "electric field gradients and quadrupole couplings", "method": {"name": "r²SCAN+rVV10", "program": "dft", "known_error": "In our tests on 74 crystals, 83 quadrupole couplings of various elements lay typically 10% from the measured ones, and within 25% four times in five, though small ones can be far off."}, "notes": ["The gradients are for atoms at rest. Vzz is the tensor's principal value of largest size. A coupling is the size of eQVzz/h, for the isotope's tabulated quadrupole moment Q (Stone, IAEA, INDC(NDS)-0833, 2021). A site's number counts its element's sites in the structure's order.", "The remaining notes are on the crystal's structure and ground state.", "The gap in r²SCAN+rVV10 is typically 20 to 30% too narrow, by our tests."], "caution": "Some of these results are doubtful; see the notes after them.", "values": {"sites": {"Ga": {"Vzz_1e21_V_per_m2": -0.86, "asymmetry": 0.82, "Vzz_axis": "at 21° to its shortest bond (to Se)", "isotope": "69Ga", "quadrupole_coupling_size_MHz": 3.54, "highest_NQR_line_MHz": 1.95}, "Rh": {"Vzz_1e21_V_per_m2": 3.24, "asymmetry": 0.05}, "Se1": {"Vzz_1e21_V_per_m2": -7.6, "asymmetry": 0.12}, "Se2": {"Vzz_1e21_V_per_m2": -6.7, "asymmetry": 0.61}, "Se3": {"Vzz_1e21_V_per_m2": 9.52, "asymmetry": 0.27}}}, "structure": {"cell": {"a": 10.032, "b": 3.766, "c": 12.448}, "sites": [["Ga", "4c", 0.236, 0.25, 0.2031], ["Rh", "4c", 0.407, 0.25, 0.8916], ["Se", "4c", 0.2617, 0.25, 0.3938], ["Se", "4c", 0.4123, 0.25, 0.6867], ["Se", "4c", 0.4323, 0.25, 0.0902]], "relaxed_in": "r²SCAN+rVV10", "starting_structure": "a calculated one from the Alexandria database"}, "ground_state": {"method": "r²SCAN+rVV10", "program": "dft", "energy_above_hull_meV_per_atom": 9, "magnetic_order": "none"}, "notes_on_the_results": {"notes": ["By Löwdin's projections, Ga's p orbital along the axis of Vzz holds 0.58 electrons, and the two across it 0.56 each on average. These counts move charge from anions to cations, so they compare only between sites with like neighbours, and to about 0.03 electron. In our tests an imbalance of under 0.2 electron followed the gradient poorly.", "Where the asymmetry is near 1, Vzz's sign and axis say little."]}, "run_times": {"this_property": ["r²SCAN+rVV10 single point with electric field gradients (20 atoms, 84 k-points): 17 s on 16 vCPUs (AMD EPYC).", "r²SCAN+rVV10 single point (20 atoms, 84 k-points): 23 s on 16 vCPUs (AMD EPYC).", "Together these used 11 vCPU-minutes."]}}